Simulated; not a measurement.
{"formula": "Mg2CdZnS4", "space_group": "I-42m", "property": "second-order optical susceptibility", "method": {"name": "r²SCAN perturbation theory to third order, for the electrons at low frequency with the ions held", "program": "The DFT code, with our own scripts for the figures over directions", "known_error": "In our tests on 17 crystals with gaps over 1.5 eV in r²SCAN, a main entry was typically 15% from the one measured with infrared light and at worst 3 times it, in NaNO₂, and small entries were far rougher."}, "notes": ["The response has local fields but no excitons, and keeps r²SCAN's own gap, which is about 2.9 eV on its k-mesh, though a mesh can miss the band edges.", "d is half of χ⁽²⁾, in Voigt's notation with x, y and z along a, b and c. Symmetry, and Kleinman's at low frequency, gives the entries that aren't listed, and all change sign in the inverted crystal.", "A powder's d is Kurtz and Perry's root mean square over orientations, which ignores phase matching. The largest d is a size, without its sign.", "Miller's ratio is the powder's d over the cube of the mean linear susceptibility.", "A direction in square brackets is a lattice vector's.", "The remaining notes are on the crystal's structure and ground state.", "The gap in r²SCAN is typically 20 to 30% too narrow, by our tests."], "values": {"powder_d_pm_per_V": 4.45, "largest_d_with_pump_and_harmonic_polarised_alike_pm_per_V": 6.07, "light_polarised_for_that_d": "along [221]", "d_pm_per_V": {"d14": -5.26}, "refractive_indices_for_light_polarised": {"across c": 2.142, "along c": 2.11}, "miller_ratio_pm_per_V": 0.1}, "structure": {"cell": {"a": 5.669, "c": 11.184}, "sites": [["Mg", "4d", 0, 0.5, 0.25], ["Cd", "2a", 0, 0, 0], ["Zn", "2b", 0, 0, 0.5], ["S", "8i", 0.2348, 0.2348, 0.3748]], "relaxed_in": "r²SCAN", "starting_structure": "a calculated one from the Alexandria database"}, "ground_state": {"method": "r²SCAN", "program": "dft", "energy_above_hull_meV_per_atom": 22, "magnetic_order": "none"}, "run_times": {"this_property": ["r²SCAN DFPT Raman tensors and χ⁽²⁾ with their ground state (8 atoms, 4×4×4 k-mesh, 6×6×6 k-mesh for the density and further k-points of its own for the field's response): 51 s on 16 vCPUs (AMD EPYC)."]}}